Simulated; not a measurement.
{"formula": "Tl3TmY2Te6", "space_group": "C2/m", "property": "band gap", "method": {"name": "HSE06, without phonons or spin–orbit coupling, but for the values that name the coupling", "program": "our DFT code", "known_error": "In our tests on six semiconductors with 4f electrons in the core, HSE06's gap was narrower than the measured one, mostly an edge of absorption, by 0.35 eV on average and by up to 0.6."}, "notes": ["HSE06's band edges were sought on its k-mesh, at points where the ground state's bands lie at or near their edges, and where its own levels pointed to a narrower gap. So a place that symmetry doesn't fix is usually taken from those bands, and is only rough.", "Real 4f levels can lie within the gap, and absorb light below it.", "Coordinates of k are in the reciprocal axes of the conventional cell.", "The remaining notes are on the crystal's structure and ground state.", "Tm is calculated as trivalent, with its 4f electrons held in the core, so their moment and levels are left out. Its PAW file is pslibrary's, regenerated with an added f projector that was set by agreement with VASP.", "Tm's empty 4f level may really lie below the conduction band, and narrow the gap.", "The ground state's values with spin–orbit coupling are our DFT code's without it, plus the changes that VASP finds in r²SCAN, since our DFT code can't add it with our PAW files that hold 4f electrons in the core."], "caution": "The crystal's structure or ground state is in some doubt; see the notes after the results.", "values": {"band_gap_eV": 0.99, "gap_type": "indirect", "valence_top_at": "zone-boundary point k = (0, 0, 0.5)", "conduction_bottom_at": "near k = (0.53, 0.41, −0.4)", "least_direct_gap_eV": 1.59, "least_direct_gap_at": "near k = (0, 0.1, 0.5)", "band_gap_with_spin_orbit_eV": 0.87, "least_direct_gap_with_spin_orbit_eV": 1.36}, "structure": {"cell": {"a": 7.612, "b": 13.184, "c": 8.476, "beta": 107.41}, "sites": [["Tl", "2a", 0, 0, 0], ["Tl", "4g", 0, 0.3319, 0], ["Tm", "2d", 0, 0.5, 0.5], ["Y", "4h", 0, 0.1665, 0.5], ["Te", "4i", 0.2423, 0, 0.7153], ["Te", "8j", 0.2361, 0.3352, 0.7141]], "relaxed_in": "r²SCAN+rVV10", "starting_structure": "a calculated one from the Alexandria database"}, "ground_state": {"method": "r²SCAN+rVV10", "program": "our DFT code", "energy_above_hull_meV_per_atom": 0, "band_gap_eV": 0.77, "band_gap_with_spin_orbit_eV": 0.65, "magnetic_order_without_4f_moments": "none"}, "notes_on_the_results": {"notes": ["The gap with spin–orbit coupling is HSE06's, less the 0.12 eV that the coupling takes from the gap in VASP's r²SCAN on this structure. That is only an estimate, and may be too wide, since VASP's band edges weren't searched for. The least direct gap with it is estimated in the same way. The coupling can't be added in our DFT code, since our PAW files with 4f electrons in the core are only scalar-relativistic.", "The remaining notes are on the crystal's structure and ground state.", "The ground state's band edges weren't searched for again with spin–orbit coupling, so its gap with that may be too wide."]}, "run_times": {"this_property": ["Our DFT code, HSE06 single point with band energies (12 atoms, 36 k-points, bands at 6 k-points): 2.5 min on 16 vCPUs (AMD EPYC)."]}}